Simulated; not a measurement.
{"formula": "Cs2NaScF6", "space_group": "Fm-3m", "property": "effective masses", "method": {"name": "r²SCAN without spin–orbit coupling or phonons, as the bare bands' conductivity masses, averaged over each edge's carriers at 300 K", "program": "The DFT code and BoltzTraP2 26.3.1"}, "notes": ["The distance to the next band is the least at one k-point, among the states within 0.1 eV of the edge.", "Coordinates of k are in the reciprocal axes of the conventional cell.", "The remaining notes are on the crystal's structure and ground state.", "The gap of a halide in r²SCAN is typically 25 to 35% too narrow, by our tests."], "caution": "Some of these results are doubtful; see the notes after them.", "structure": {"cell": {"a": 8.823}, "sites": [["Cs", "8c", 0.25, 0.25, 0.25], ["Na", "4a", 0, 0, 0], ["Sc", "4b", 0.5, 0.5, 0.5], ["F", "24e", 0.2697, 0, 0]], "relaxed_in": "r²SCAN", "starting_structure": "a calculated one from the Materials Project"}, "values": {"electron_mass_mₑ": 19, "electron_density_of_states_mass_mₑ": 26, "effective_density_of_conduction_states_at_300_K_per_cm3": 3.3e+21, "conduction_bottom_at": "near k = (0.08, 0.08, 0)", "distance_to_the_next_conduction_band_eV": 0.0, "hole_mass_mₑ": 11, "hole_density_of_states_mass_mₑ": 37, "effective_density_of_valence_states_at_300_K_per_cm3": 5.6e+21, "valence_top_at": "near k = (0.08, 0.08, 0)", "distance_to_the_next_valence_band_eV": 0.0}, "ground_state": {"method": "r²SCAN", "program": "dft", "energy_above_hull_meV_per_atom": 0, "magnetic_order": "none"}, "notes_on_the_results": {"notes": ["Three bands meet at the conduction bottom.", "A check of the slopes at some points suggests that the interpolation makes the holes about 10% too heavy."], "on_the_method": {"known_error": "We have no test on bands as narrow as its electrons' and holes', whose masses depend strongly on the functional, and whose real carriers often hop as small polarons."}}, "run_times": {"this_property": ["r²SCAN single point with band energies, 4 runs (10 atoms, 4×4×4 k-mesh): from 3 s (bands at 1 k-point) to 14 s (bands at 119 k-points) on 4 vCPUs (AMD EPYC), summing to 28 s.", "r²SCAN single point with band energies, 2 runs (10 atoms, 4×4×4 k-mesh, bands at 320 k-points): 10 s each on 16 vCPUs (AMD EPYC).", "BoltzTraP2, band interpolation and Boltzmann transport (10 atoms, 12 bands, 223 irreducible k-points): 9 s on 4 vCPUs (Intel Xeon).", "Together these used 7.8 vCPU-minutes."]}}